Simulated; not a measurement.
{"formula": "AcMg6In2", "space_group": "P4/mmm", "property": "Bader charges", "method": {"name": "r²SCAN, with Bader's analysis of the density", "program": "our DFT code", "known_error": "In our tests on over 100 crystals, our DFT code's and VASP's mean charges of an element differed by 0.01 e in the median, and by about 0.3 e at most, in perchlorates, where our DFT code's match a calculation with all the electrons."}, "notes": ["Sites are numbered by element in the order of the structure's list, and are given only where an element's atoms differ by 0.05 e or more.", "A Bader charge is not an oxidation state: in a salt it's usually smaller, and in an alloy it also counts how the atoms share the space.", "Our own script averages the atoms' charges, and gives any maximum of the density on a bond between two like atoms of a non-metal or metalloid to those atoms.", "Electrons between the atoms, as in an electride, count as an atom's unless the density has a maximum there.", "The values leave out spin–orbit coupling."], "structure": {"cell": {"a": 4.694, "c": 10.481}, "sites": [["Ac", "1a", 0, 0, 0], ["Mg", "1b", 0, 0, 0.5], ["Mg", "1d", 0.5, 0.5, 0.5], ["Mg", "4i", 0, 0.5, 0.2985], ["In", "2h", 0.5, 0.5, 0.1362]], "relaxed_in": "r²SCAN", "starting_structure": "a calculated one from the Alexandria database"}, "values": {"mean_charges_e": {"Ac": 1.54, "Mg": 0.51, "In": -2.31}, "charges_of_unlike_sites_e": {"Mg1": -0.79, "Mg2": -0.1, "Mg3": 0.99}, "mean_basin_volumes_Å3": {"Ac": 30.4, "Mg": 18.0, "In": 46.2}}, "ground_state": {"method": "r²SCAN", "program": "our DFT code", "energy_above_hull_meV_per_atom": 18, "magnetic_order": "none"}, "run_times": {"this_property": ["Our DFT code, r²SCAN single point with Bader charges (9 atoms, 384 k-points): 32 s on 4 vCPUs (Intel Xeon)."]}}